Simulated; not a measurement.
{"material": "amorphous Hf₁O₁.₇₁N₀.₁₉ on 4H-SiC", "family": "amorphous insulators on GaN and silicon carbide", "design": {"channel": "4H-SiC", "host": "Hf", "guest": null, "share": 0.2, "nitrogen": 0.1}, "what": "one periodic stack of amorphous Hf₁O₁.₇₁N₀.₁₉ and 4H-SiC(0001), with two interfaces", "formula": "Hf33C120H24N8O66Si120", "method": "Quenched from the melt with the learned potential PET-MAD, and partly relaxed in r²SCAN with the channel's inner planes held. The barriers use this stack's line-up, HSE06 edges for the channel, and dielectric-dependent PBE0 edges for the vibrating glass. The channel is two mirrored halves, whose backs are capped with hydrogen and face each other across a gap.", "check_against_measurements": {"summary": "Barriers for holes were compared with 18 photoemission values from three groups, mostly of simple oxides on GaN. A change of insulator within one group's values was 0.63 eV off, against 1.03 eV for predicting no change, but among the metal oxides alone it was hardly better than predicting no change. Barriers for electrons failed the same check (1.6 eV off, no better than no change), and oxynitrides, the interface's own dipole and the other properties are unchecked.", "properties": {"barrier for holes": {"bar": "missed, with an error in a change of 0.63 eV, where 0.5 was allowed and predicting no change gives 1.03", "least_change_taken_as_resolved": "0.65 eV"}}, "failed": {"barrier for electrons": "an error in a change of 1.63 eV, against a bar of 0.50 and 1.60 for predicting no change"}}, "known_limit": "Against 12 measured cases on GaN and SiC, ten of this method's conduction edges were within about 0.8 eV, as often high as low. MgO's was about 3 eV too low, and that of an oxide of Al and Ti 1.5 eV too high. So a change in the barrier for electrons between insulators was no better than predicting none.", "caveats": ["By our own rule, a cell is partly crystallised if its cations' strongest Bragg peak is over half a perfect crystal's. Glassy ones have 0.15 to 0.4 of it, and some lie between.", "The hybrid's gaps of these glasses can miss those of real films by about 2 eV either way. Silica's is 9.9 eV against a measured 8.9 (Afanas'ev and Stesmans, 2000), and MgO's barriers on GaN are 2.3 eV for holes and 0.1 for electrons, against a measured 1.2 and 2.8 (Supardan and colleagues, 2019)."], "against_photoemission": "This very pair wasn't compared. In the check's HfO₂ on 4H-SiC, the insulator's conduction edge over the channel's valence edge is 0.23 eV above one group's measured value, and the barrier for holes is 0.57 eV above one group's measured value. Nitrogen moves the valence edge, and this design may miss by another amount.", "quench_ps": 13.8, "partly_crystallised": false, "strongest_bragg_peak_of_the_cations": 0.326, "barriers_ev": {"electrons": 1.118, "holes": 1.04}, "r2scan_gap_at_one_k_point_ev": 2.196, "largest_force_left_ev_angstrom": 0.059, "structure_from_learned_potential": {"lattice_angstrom": [[9.228, 5.328, 0.0], [-9.228, 5.328, 0.0], [0.0, 0.0, 43.54]], "sites_fractional": [["Si", 0.9992, 0.5032, 0.6312], ["Si", 0.1675, 0.8372, 0.6301], ["Si", 0.0006, 0.0084, 0.6299], ["Si", 0.1651, 0.3372, 0.6294], ["Si", 0.3336, 0.6694, 0.6297], ["Si", 0.3318, 0.1708, 0.6305], ["Si", 0.4979, 0.5029, 0.6296], ["Si", 0.6676, 0.8371, 0.6282], ["Si", 0.495, 0.0017, 0.6311], ["Si", 0.6672, 0.3361, 0.6304], ["Si", 0.8329, 0.6691, 0.621], ["Si", 0.8309, 0.1667, 0.6317], ["C", 0.1657, 0.6686, 0.616], ["C", 0.3315, 0.0037, 0.6149], ["C", 0.166, 0.1699, 0.6148], ["C", 0.3334, 0.5027, 0.6149], ["C", 0.5005, 0.8367, 0.6153], ["C", 0.5011, 0.3373, 0.6159], ["C", 0.6649, 0.6682, 0.6145], ["C", 0.8332, 0.0029, 0.6149], ["C", 0.6656, 0.1689, 0.6166], ["C", 0.8328, 0.5016, 0.6148], ["C", 0.9994, 0.838, 0.6158], ["C", 0.9965, 0.3352, 0.6162], ["Si", 0.1669, 0.6668, 0.5722], ["Si", 0.3334, 0.0008, 0.5719], ["Si", 0.1666, 0.1672, 0.5717], ["Si", 0.333, 0.5, 0.5717], ["Si", 0.4999, 0.8345, 0.5718], ["Si", 0.4996, 0.3333, 0.5721], ["Si", 0.6656, 0.6665, 0.5705], ["Si", 0.8335, 0.0015, 0.5716], ["Si", 0.6662, 0.1667, 0.5725], ["Si", 0.8332, 0.4993, 0.5708], ["Si", 0.0008, 0.8351, 0.571], ["Si", 0.9992, 0.3334, 0.5723], ["C", 0.1667, 0.5, 0.5572], ["C", 0.3333, 0.8333, 0.5572], ["C", 0.1667, 1.0, 0.5572], ["C", 0.3333, 0.3333, 0.5572], ["C", 0.5, 0.6667, 0.5572], ["C", 0.5, 0.1667, 0.5572], ["C", 0.6667, 0.5, 0.5572], ["C", 0.8333, 0.8333, 0.5572], ["C", 0.6667, 1.0, 0.5572], ["C", 0.8333, 0.3333, 0.5572], ["C", 0.0, 0.6667, 0.5572], ["C", 0.0, 0.1667, 0.5572], ["Si", 0.1667, 0.5, 0.5137], ["Si", 0.3333, 0.8333, 0.5137], ["Si", 0.1667, 1.0, 0.5137], ["Si", 0.3333, 0.3333, 0.5137], ["Si", 0.5, 0.6667, 0.5137], ["Si", 0.5, 0.1667, 0.5137], ["Si", 0.6667, 0.5, 0.5137], ["Si", 0.8333, 0.8333, 0.5137], ["Si", 0.6667, 1.0, 0.5137], ["Si", 0.8333, 0.3333, 0.5137], ["Si", 0.0, 0.6667, 0.5137], ["Si", 0.0, 0.1667, 0.5137], ["C", 0.1667, 0.6667, 0.4993], ["C", 0.3333, 0.0, 0.4993], ["C", 0.1667, 0.1667, 0.4993], ["C", 0.3333, 0.5, 0.4993], ["C", 0.5, 0.8333, 0.4993], ["C", 0.5, 0.3333, 0.4993], ["C", 0.6667, 0.6667, 0.4993], ["C", 0.8333, 0.0, 0.4993], ["C", 0.6667, 0.1667, 0.4993], ["C", 0.8333, 0.5, 0.4993], ["C", 0.0, 0.8333, 0.4993], ["C", 0.0, 0.3333, 0.4993], ["Si", 0.1667, 0.6667, 0.4559], ["Si", 0.3333, 0.0, 0.4559], ["Si", 0.1667, 0.1667, 0.4559], ["Si", 0.3333, 0.5, 0.4559], ["Si", 0.5, 0.8333, 0.4559], ["Si", 0.5, 0.3333, 0.4559], ["Si", 0.6667, 0.6667, 0.4559], ["Si", 0.8333, 0.0, 0.4559], ["Si", 0.6667, 0.1667, 0.4559], ["Si", 0.8333, 0.5, 0.4559], ["Si", 0.0, 0.8333, 0.4559], ["Si", 0.0, 0.3333, 0.4559], ["C", 1.0, 0.5, 0.4416], ["C", 0.1667, 0.8333, 0.4416], ["C", 0.0, 0.0, 0.4416], ["C", 0.1667, 0.3333, 0.4416], ["C", 0.3333, 0.6667, 0.4416], ["C", 0.3333, 0.1667, 0.4416], ["C", 0.5, 0.5, 0.4416], ["C", 0.6667, 0.8333, 0.4416], ["C", 0.5, 1.0, 0.4416], ["C", 0.6667, 0.3333, 0.4416], ["C", 0.8333, 0.6667, 0.4416], ["C", 0.8333, 0.1667, 0.4416], ["Si", 1.0, 0.5, 0.3981], ["Si", 0.1667, 0.8333, 0.3981], ["Si", 0.0, 0.0, 0.3981], ["Si", 0.1667, 0.3333, 0.3981], ["Si", 0.3333, 0.6667, 0.3981], ["Si", 0.3333, 0.1667, 0.3981], ["Si", 0.5, 0.5, 0.3981], ["Si", 0.6667, 0.8333, 0.3981], ["Si", 0.5, 1.0, 0.3981], ["Si", 0.6667, 0.3333, 0.3981], ["Si", 0.8333, 0.6667, 0.3981], ["Si", 0.8333, 0.1667, 0.3981], ["C", 0.1667, 0.6667, 0.3836], ["C", 0.3333, 0.0, 0.3836], ["C", 0.1667, 0.1667, 0.3836], ["C", 0.3333, 0.5, 0.3836], ["C", 0.5, 0.8333, 0.3836], ["C", 0.5, 0.3333, 0.3836], ["C", 0.6667, 0.6667, 0.3836], ["C", 0.8333, 0.0, 0.3836], ["C", 0.6667, 0.1667, 0.3836], ["C", 0.8333, 0.5, 0.3836], ["C", 0.0, 0.8333, 0.3836], ["C", 0.0, 0.3333, 0.3836], ["H", 0.1667, 0.6667, 0.359], ["H", 0.3333, 0.0, 0.359], ["H", 0.1667, 0.1667, 0.359], ["H", 0.3333, 0.5, 0.359], ["H", 0.5, 0.8333, 0.359], ["H", 0.5, 0.3333, 0.359], ["H", 0.6667, 0.6667, 0.359], ["H", 0.8333, 0.0, 0.359], ["H", 0.6667, 0.1667, 0.359], ["H", 0.8333, 0.5, 0.359], ["H", 0.0, 0.8333, 0.359], ["H", 0.0, 0.3333, 0.359], ["Si", 0.0007, 0.498, 0.0006], ["Si", 0.1669, 0.8312, 0.0003], ["Si", 0.0012, 0.9974, 0.0], ["Si", 0.1607, 0.3275, 0.9985], ["Si", 0.3363, 0.6653, 0.9994], ["Si", 0.3316, 0.1635, 0.9984], ["Si", 0.4954, 0.4966, 0.0032], ["Si", 0.6664, 0.835, 0.0012], ["Si", 0.4999, 0.9991, 1.0], ["Si", 0.6654, 0.334, 0.0001], ["Si", 0.8357, 0.6652, 0.0], ["Si", 0.8311, 0.164, 0.0007], ["C", 0.1681, 0.6651, 0.0139], ["C", 0.3331, 0.9986, 0.0138], ["C", 0.1668, 0.1657, 0.014], ["C", 0.3272, 0.4956, 0.0145], ["C", 0.4997, 0.8335, 0.0149], ["C", 0.4976, 0.3301, 0.0149], ["C", 0.6669, 0.6664, 0.014], ["C", 0.8342, 0.9991, 0.0144], ["C", 0.6653, 0.166, 0.0141], ["C", 0.8338, 0.4982, 0.0146], ["C", 0.001, 0.8318, 0.0147], ["C", 0.998, 0.3306, 0.0142], ["Si", 0.1671, 0.6665, 0.0577], ["Si", 0.3332, 0.9999, 0.0576], ["Si", 0.1672, 0.167, 0.0574], ["Si", 0.3314, 0.4987, 0.0579], ["Si", 0.4997, 0.8334, 0.058], ["Si", 0.4992, 0.3322, 0.058], ["Si", 0.6671, 0.6669, 0.0579], ["Si", 0.8337, 0.0, 0.0579], ["Si", 0.6663, 0.1666, 0.0578], ["Si", 0.8334, 0.4996, 0.0579], ["Si", 0.0004, 0.8332, 0.0579], ["Si", 0.9999, 0.3329, 0.0578], ["C", 0.1667, 0.5, 0.0722], ["C", 0.3333, 0.8333, 0.0722], ["C", 0.1667, 1.0, 0.0722], ["C", 0.3333, 0.3333, 0.0722], ["C", 0.5, 0.6667, 0.0722], ["C", 0.5, 0.1667, 0.0722], ["C", 0.6667, 0.5, 0.0722], ["C", 0.8333, 0.8333, 0.0722], ["C", 0.6667, 1.0, 0.0722], ["C", 0.8333, 0.3333, 0.0722], ["C", 0.0, 0.6667, 0.0722], ["C", 0.0, 0.1667, 0.0722], ["Si", 0.1667, 0.5, 0.1157], ["Si", 0.3333, 0.8333, 0.1157], ["Si", 0.1667, 1.0, 0.1157], ["Si", 0.3333, 0.3333, 0.1157], ["Si", 0.5, 0.6667, 0.1157], ["Si", 0.5, 0.1667, 0.1157], ["Si", 0.6667, 0.5, 0.1157], ["Si", 0.8333, 0.8333, 0.1157], ["Si", 0.6667, 1.0, 0.1157], ["Si", 0.8333, 0.3333, 0.1157], ["Si", 0.0, 0.6667, 0.1157], ["Si", 0.0, 0.1667, 0.1157], ["C", 0.1667, 0.6667, 0.1301], ["C", 0.3333, 0.0, 0.1301], ["C", 0.1667, 0.1667, 0.1301], ["C", 0.3333, 0.5, 0.1301], ["C", 0.5, 0.8333, 0.1301], ["C", 0.5, 0.3333, 0.1301], ["C", 0.6667, 0.6667, 0.1301], ["C", 0.8333, 0.0, 0.1301], ["C", 0.6667, 0.1667, 0.1301], ["C", 0.8333, 0.5, 0.1301], ["C", 0.0, 0.8333, 0.1301], ["C", 0.0, 0.3333, 0.1301], ["Si", 0.1667, 0.6667, 0.1735], ["Si", 0.3333, 0.0, 0.1735], ["Si", 0.1667, 0.1667, 0.1735], ["Si", 0.3333, 0.5, 0.1735], ["Si", 0.5, 0.8333, 0.1735], ["Si", 0.5, 0.3333, 0.1735], ["Si", 0.6667, 0.6667, 0.1735], ["Si", 0.8333, 0.0, 0.1735], ["Si", 0.6667, 0.1667, 0.1735], ["Si", 0.8333, 0.5, 0.1735], ["Si", 0.0, 0.8333, 0.1735], ["Si", 0.0, 0.3333, 0.1735], ["C", 1.0, 0.5, 0.1878], ["C", 0.1667, 0.8333, 0.1878], ["C", 0.0, 0.0, 0.1878], ["C", 0.1667, 0.3333, 0.1878], ["C", 0.3333, 0.6667, 0.1878], ["C", 0.3333, 0.1667, 0.1878], ["C", 0.5, 0.5, 0.1878], ["C", 0.6667, 0.8333, 0.1878], ["C", 0.5, 1.0, 0.1878], ["C", 0.6667, 0.3333, 0.1878], ["C", 0.8333, 0.6667, 0.1878], ["C", 0.8333, 0.1667, 0.1878], ["Si", 1.0, 0.5, 0.2313], ["Si", 0.1667, 0.8333, 0.2313], ["Si", 0.0, 0.0, 0.2313], ["Si", 0.1667, 0.3333, 0.2313], ["Si", 0.3333, 0.6667, 0.2313], ["Si", 0.3333, 0.1667, 0.2313], ["Si", 0.5, 0.5, 0.2313], ["Si", 0.6667, 0.8333, 0.2313], ["Si", 0.5, 1.0, 0.2313], ["Si", 0.6667, 0.3333, 0.2313], ["Si", 0.8333, 0.6667, 0.2313], ["Si", 0.8333, 0.1667, 0.2313], ["C", 0.1667, 0.6667, 0.2458], ["C", 0.3333, 0.0, 0.2458], ["C", 0.1667, 0.1667, 0.2458], ["C", 0.3333, 0.5, 0.2458], ["C", 0.5, 0.8333, 0.2458], ["C", 0.5, 0.3333, 0.2458], ["C", 0.6667, 0.6667, 0.2458], ["C", 0.8333, 0.0, 0.2458], ["C", 0.6667, 0.1667, 0.2458], ["C", 0.8333, 0.5, 0.2458], ["C", 0.0, 0.8333, 0.2458], ["C", 0.0, 0.3333, 0.2458], ["H", 0.1667, 0.6667, 0.2704], ["H", 0.3333, 0.0, 0.2704], ["H", 0.1667, 0.1667, 0.2704], ["H", 0.3333, 0.5, 0.2704], ["H", 0.5, 0.8333, 0.2704], ["H", 0.5, 0.3333, 0.2704], ["H", 0.6667, 0.6667, 0.2704], ["H", 0.8333, 0.0, 0.2704], ["H", 0.6667, 0.1667, 0.2704], ["H", 0.8333, 0.5, 0.2704], ["H", 0.0, 0.8333, 0.2704], ["H", 0.0, 0.3333, 0.2704], ["O", 0.9245, 0.7526, 0.9015], ["O", 0.3568, 0.6163, 0.7337], ["O", 0.6602, 0.8433, 0.963], ["N", 0.6134, 0.7207, 0.8463], ["O", 0.8857, 0.8281, 0.7805], ["O", 0.798, 0.0254, 0.8405], ["O", 0.3592, 0.6668, 0.9625], ["Hf", 0.5637, 0.9109, 0.761], ["Hf", 0.5933, 0.4078, 0.8188], ["O", 0.6793, 0.3543, 0.6684], ["Hf", 0.7535, 0.8496, 0.8123], ["O", 0.7276, 0.5081, 0.859], ["Hf", 0.859, 0.4253, 0.7067], ["O", 0.0097, 0.999, 0.9629], ["O", 0.4802, 0.9354, 0.9047], ["N", 0.1235, 0.3643, 0.8371], ["O", 0.9659, 0.621, 0.7325], ["N", 0.7521, 0.0538, 0.7815], ["O", 0.0653, 0.1727, 0.7806], ["O", 0.2969, 0.4807, 0.7911], ["O", 0.4975, 0.9326, 0.8329], ["Hf", 0.1678, 0.6252, 0.7424], ["O", 0.266, 0.7288, 0.7838], ["Hf", 0.1842, 0.21, 0.6966], ["N", 0.3313, 0.1604, 0.9585], ["O", 0.2091, 0.0272, 0.9032], ["O", 0.1764, 0.036, 0.7209], ["Hf", 0.6641, 0.0029, 0.9308], ["Hf", 0.9356, 0.2557, 0.7579], ["O", 0.9867, 0.1386, 0.7249], ["Hf", 0.3146, 0.9782, 0.6967], ["N", 0.5491, 0.2215, 0.8453], ["O", 0.2909, 0.8262, 0.7261], ["O", 0.8233, 0.1596, 0.9626], ["O", 0.1731, 0.7705, 0.9047], ["O", 0.4862, 0.0412, 0.78], ["O", 0.6038, 0.5497, 0.9129], ["Hf", 0.9576, 0.3275, 0.9303], ["O", 0.6752, 0.8253, 0.6661], ["Hf", 0.2971, 0.9114, 0.8064], ["Hf", 0.3568, 0.1833, 0.8689], ["N", 0.3333, 0.1839, 0.6699], ["O", 0.8225, 0.1453, 0.6691], ["O", 0.471, 0.1637, 0.7189], ["O", 0.389, 0.6284, 0.901], ["O", 0.8855, 0.4635, 0.9102], ["O", 0.6591, 0.8357, 0.9049], ["O", 0.1466, 0.1482, 0.851], ["Hf", 0.5171, 0.3565, 0.6954], ["O", 0.5112, 0.5208, 0.6678], ["O", 0.8306, 0.2737, 0.8498], ["Hf", 0.7958, 0.6606, 0.7457], ["O", 0.6192, 0.8964, 0.7176], ["O", 0.8527, 0.665, 0.9631], ["O", 0.6656, 0.5735, 0.7852], ["Hf", 0.8238, 0.987, 0.6961], ["O", 0.9715, 0.1247, 0.9079], ["Hf", 0.1621, 0.554, 0.8155], ["Hf", 0.5169, 0.6618, 0.9359], ["O", 0.3541, 0.3605, 0.7219], ["O", 0.3185, 0.3138, 0.9053], ["O", 0.903, 0.8241, 0.8465], ["O", 0.606, 0.6308, 0.7265], ["Hf", 0.5029, 0.3452, 0.9368], ["O", 0.5146, 0.2198, 0.904], ["O", 0.3197, 0.6371, 0.8484], ["Hf", 0.0802, 0.8295, 0.8656], ["O", 0.1836, 0.9805, 0.7853], ["O", 0.1699, 0.824, 0.9619], ["O", 0.4747, 0.994, 0.6679], ["N", 0.431, 0.3159, 0.7841], ["O", 0.0369, 0.4184, 0.7235], ["Hf", 0.494, 0.6894, 0.697], ["O", 0.4048, 0.3786, 0.846], ["O", 0.9989, 0.0222, 0.6678], ["O", 0.6557, 0.3406, 0.9627], ["Hf", 0.6707, 0.1288, 0.8195], ["O", 0.162, 0.8461, 0.6668], ["Hf", 0.7347, 0.6878, 0.8772], ["Hf", 0.1417, 0.1434, 0.9323], ["O", 0.0958, 0.388, 0.8959], ["O", 0.1163, 0.7149, 0.8333], ["Hf", 0.4602, 0.5183, 0.7622], ["O", 0.0275, 0.4522, 0.78], ["Hf", 0.7147, 0.3224, 0.8786], ["Hf", 0.3229, 0.9522, 0.9286], ["O", 0.2716, 0.9856, 0.8482], ["O", 0.5022, 0.9975, 0.9614], ["Hf", 0.2824, 0.4536, 0.8732], ["O", 0.7644, 0.1884, 0.9072], ["O", 0.0058, 0.4959, 0.9623], ["O", 0.569, 0.752, 0.7821], ["O", 0.976, 0.5027, 0.6678], ["Hf", 0.0426, 0.9966, 0.7561], ["Hf", 0.498, 0.8012, 0.867], ["Hf", 0.2344, 0.2796, 0.8093], ["O", 0.3471, 0.6699, 0.6669], ["Hf", 0.5771, 0.257, 0.7571], ["O", 0.7041, 0.3195, 0.7958], ["Hf", 0.9719, 0.1869, 0.8623], ["Hf", 0.9887, 0.6571, 0.9324], ["N", 0.6823, 0.4383, 0.7287], ["O", 0.1343, 0.3091, 0.9602], ["O", 0.8777, 0.8562, 0.7231], ["O", 0.1662, 0.3384, 0.6665], ["O", 0.7626, 0.2419, 0.7359], ["O", 0.4869, 0.4953, 0.9654]]}, "structure_after_r2scan": {"lattice_angstrom": [[9.228, 5.328, 0.0], [-9.228, 5.328, 0.0], [0.0, 0.0, 43.54]], "sites_fractional": [["Si", 0.9994, 0.502, 0.6309], ["Si", 0.1678, 0.8363, 0.6301], ["Si", 0.0002, 0.0068, 0.6299], ["Si", 0.1652, 0.3359, 0.6293], ["Si", 0.3342, 0.6682, 0.6299], ["Si", 0.3324, 0.17, 0.6308], ["Si", 0.4978, 0.5013, 0.6292], ["Si", 0.6678, 0.8359, 0.6282], ["Si", 0.4955, 0.0007, 0.6309], ["Si", 0.6671, 0.3355, 0.6301], ["Si", 0.8333, 0.6682, 0.6212], ["Si", 0.831, 0.1656, 0.6316], ["C", 0.1663, 0.6679, 0.6161], ["C", 0.3319, 0.0029, 0.6149], ["C", 0.1662, 0.1688, 0.6148], ["C", 0.3331, 0.5017, 0.6148], ["C", 0.5007, 0.8358, 0.6153], ["C", 0.5011, 0.3362, 0.6156], ["C", 0.6653, 0.6673, 0.6144], ["C", 0.833, 0.0018, 0.6149], ["C", 0.6659, 0.1681, 0.6165], ["C", 0.8331, 0.501, 0.6146], ["C", 0.9998, 0.8371, 0.6156], ["C", 0.9969, 0.3342, 0.616], ["Si", 0.1672, 0.6667, 0.5723], ["Si", 0.3335, 0.0006, 0.5721], ["Si", 0.1665, 0.167, 0.5719], ["Si", 0.3329, 0.4997, 0.5718], ["Si", 0.5, 0.8344, 0.572], ["Si", 0.4995, 0.3329, 0.5721], ["Si", 0.6657, 0.6664, 0.5705], ["Si", 0.8334, 0.0013, 0.5717], ["Si", 0.6661, 0.1665, 0.5726], ["Si", 0.8332, 0.4992, 0.5708], ["Si", 0.0007, 0.8348, 0.5711], ["Si", 0.9993, 0.3332, 0.5724], ["C", 0.1667, 0.5, 0.5572], ["C", 0.3333, 0.8333, 0.5572], ["C", 0.1667, 1.0, 0.5572], ["C", 0.3333, 0.3333, 0.5572], ["C", 0.5, 0.6667, 0.5572], ["C", 0.5, 0.1667, 0.5572], ["C", 0.6667, 0.5, 0.5572], ["C", 0.8333, 0.8333, 0.5572], ["C", 0.6667, 1.0, 0.5572], ["C", 0.8333, 0.3333, 0.5572], ["C", 0.0, 0.6667, 0.5572], ["C", 0.0, 0.1667, 0.5572], ["Si", 0.1667, 0.5, 0.5137], ["Si", 0.3333, 0.8333, 0.5137], ["Si", 0.1667, 1.0, 0.5137], ["Si", 0.3333, 0.3333, 0.5137], ["Si", 0.5, 0.6667, 0.5137], ["Si", 0.5, 0.1667, 0.5137], ["Si", 0.6667, 0.5, 0.5137], ["Si", 0.8333, 0.8333, 0.5137], ["Si", 0.6667, 1.0, 0.5137], ["Si", 0.8333, 0.3333, 0.5137], ["Si", 0.0, 0.6667, 0.5137], ["Si", 0.0, 0.1667, 0.5137], ["C", 0.1667, 0.6667, 0.4993], ["C", 0.3333, 0.0, 0.4993], ["C", 0.1667, 0.1667, 0.4993], ["C", 0.3333, 0.5, 0.4993], ["C", 0.5, 0.8333, 0.4993], ["C", 0.5, 0.3333, 0.4993], ["C", 0.6667, 0.6667, 0.4993], ["C", 0.8333, 0.0, 0.4993], ["C", 0.6667, 0.1667, 0.4993], ["C", 0.8333, 0.5, 0.4993], ["C", 0.0, 0.8333, 0.4993], ["C", 0.0, 0.3333, 0.4993], ["Si", 0.1667, 0.6667, 0.4559], ["Si", 0.3333, 0.0, 0.4559], ["Si", 0.1667, 0.1667, 0.4559], ["Si", 0.3333, 0.5, 0.4559], ["Si", 0.5, 0.8333, 0.4559], ["Si", 0.5, 0.3333, 0.4559], ["Si", 0.6667, 0.6667, 0.4559], ["Si", 0.8333, 0.0, 0.4559], ["Si", 0.6667, 0.1667, 0.4559], ["Si", 0.8333, 0.5, 0.4559], ["Si", 0.0, 0.8333, 0.4559], ["Si", 0.0, 0.3333, 0.4559], ["C", 1.0, 0.5, 0.4416], ["C", 0.1667, 0.8333, 0.4416], ["C", 0.0, 0.0, 0.4416], ["C", 0.1667, 0.3333, 0.4416], ["C", 0.3333, 0.6667, 0.4416], ["C", 0.3333, 0.1667, 0.4416], ["C", 0.5, 0.5, 0.4416], ["C", 0.6667, 0.8333, 0.4416], ["C", 0.5, 1.0, 0.4416], ["C", 0.6667, 0.3333, 0.4416], ["C", 0.8333, 0.6667, 0.4416], ["C", 0.8333, 0.1667, 0.4416], ["Si", 1.0, 0.5, 0.3981], ["Si", 0.1667, 0.8333, 0.3981], ["Si", 0.0, 0.0, 0.3981], ["Si", 0.1667, 0.3333, 0.3981], ["Si", 0.3333, 0.6667, 0.3981], ["Si", 0.3333, 0.1667, 0.3981], ["Si", 0.5, 0.5, 0.3981], ["Si", 0.6667, 0.8333, 0.3981], ["Si", 0.5, 1.0, 0.3981], ["Si", 0.6667, 0.3333, 0.3981], ["Si", 0.8333, 0.6667, 0.3981], ["Si", 0.8333, 0.1667, 0.3981], ["C", 0.1667, 0.6667, 0.3836], ["C", 0.3333, 0.0, 0.3836], ["C", 0.1667, 0.1667, 0.3836], ["C", 0.3333, 0.5, 0.3836], ["C", 0.5, 0.8333, 0.3836], ["C", 0.5, 0.3333, 0.3836], ["C", 0.6667, 0.6667, 0.3836], ["C", 0.8333, 0.0, 0.3836], ["C", 0.6667, 0.1667, 0.3836], ["C", 0.8333, 0.5, 0.3836], ["C", 0.0, 0.8333, 0.3836], ["C", 0.0, 0.3333, 0.3836], ["H", 0.1667, 0.6667, 0.359], ["H", 0.3333, 0.0, 0.359], ["H", 0.1667, 0.1667, 0.359], ["H", 0.3333, 0.5, 0.359], ["H", 0.5, 0.8333, 0.359], ["H", 0.5, 0.3333, 0.359], ["H", 0.6667, 0.6667, 0.359], ["H", 0.8333, 0.0, 0.359], ["H", 0.6667, 0.1667, 0.359], ["H", 0.8333, 0.5, 0.359], ["H", 0.0, 0.8333, 0.359], ["H", 0.0, 0.3333, 0.359], ["Si", 0.0016, 0.4974, 0.0005], ["Si", 0.1678, 0.8303, 0.0003], ["Si", 0.0019, 0.9964, 0.9999], ["Si", 0.1617, 0.3268, 0.9984], ["Si", 0.3377, 0.6646, 0.9992], ["Si", 0.3326, 0.1625, 0.9982], ["Si", 0.4966, 0.496, 0.0028], ["Si", 0.6674, 0.8341, 0.001], ["Si", 0.5012, 0.9983, 0.9999], ["Si", 0.6669, 0.3335, 1.0], ["Si", 0.8371, 0.6645, 0.9997], ["Si", 0.8321, 0.1633, 0.0006], ["C", 0.1692, 0.6644, 0.0137], ["C", 0.3341, 0.9976, 0.0137], ["C", 0.1675, 0.1649, 0.0139], ["C", 0.3285, 0.4948, 0.0144], ["C", 0.5007, 0.8328, 0.0149], ["C", 0.4988, 0.3298, 0.0147], ["C", 0.6679, 0.6656, 0.0138], ["C", 0.8351, 0.9984, 0.0144], ["C", 0.6664, 0.1655, 0.0141], ["C", 0.8348, 0.4977, 0.0145], ["C", 0.0017, 0.8311, 0.0146], ["C", 0.999, 0.3301, 0.0141], ["Si", 0.1673, 0.6663, 0.0575], ["Si", 0.3334, 0.9997, 0.0575], ["Si", 0.1673, 0.1669, 0.0573], ["Si", 0.3313, 0.4985, 0.0577], ["Si", 0.4998, 0.8333, 0.0579], ["Si", 0.4992, 0.332, 0.0579], ["Si", 0.6674, 0.6668, 0.0577], ["Si", 0.8337, 0.9998, 0.0578], ["Si", 0.6664, 0.1665, 0.0577], ["Si", 0.8336, 0.4995, 0.0577], ["Si", 0.0005, 0.833, 0.0577], ["Si", 0.9999, 0.3327, 0.0577], ["C", 0.1667, 0.5, 0.0722], ["C", 0.3333, 0.8333, 0.0722], ["C", 0.1667, 1.0, 0.0722], ["C", 0.3333, 0.3333, 0.0722], ["C", 0.5, 0.6667, 0.0722], ["C", 0.5, 0.1667, 0.0722], ["C", 0.6667, 0.5, 0.0722], ["C", 0.8333, 0.8333, 0.0722], ["C", 0.6667, 1.0, 0.0722], ["C", 0.8333, 0.3333, 0.0722], ["C", 0.0, 0.6667, 0.0722], ["C", 0.0, 0.1667, 0.0722], ["Si", 0.1667, 0.5, 0.1157], ["Si", 0.3333, 0.8333, 0.1157], ["Si", 0.1667, 1.0, 0.1157], ["Si", 0.3333, 0.3333, 0.1157], ["Si", 0.5, 0.6667, 0.1157], ["Si", 0.5, 0.1667, 0.1157], ["Si", 0.6667, 0.5, 0.1157], ["Si", 0.8333, 0.8333, 0.1157], ["Si", 0.6667, 1.0, 0.1157], ["Si", 0.8333, 0.3333, 0.1157], ["Si", 0.0, 0.6667, 0.1157], ["Si", 0.0, 0.1667, 0.1157], ["C", 0.1667, 0.6667, 0.1301], ["C", 0.3333, 0.0, 0.1301], ["C", 0.1667, 0.1667, 0.1301], ["C", 0.3333, 0.5, 0.1301], ["C", 0.5, 0.8333, 0.1301], ["C", 0.5, 0.3333, 0.1301], ["C", 0.6667, 0.6667, 0.1301], ["C", 0.8333, 0.0, 0.1301], ["C", 0.6667, 0.1667, 0.1301], ["C", 0.8333, 0.5, 0.1301], ["C", 0.0, 0.8333, 0.1301], ["C", 0.0, 0.3333, 0.1301], ["Si", 0.1667, 0.6667, 0.1735], ["Si", 0.3333, 0.0, 0.1735], ["Si", 0.1667, 0.1667, 0.1735], ["Si", 0.3333, 0.5, 0.1735], ["Si", 0.5, 0.8333, 0.1735], ["Si", 0.5, 0.3333, 0.1735], ["Si", 0.6667, 0.6667, 0.1735], ["Si", 0.8333, 0.0, 0.1735], ["Si", 0.6667, 0.1667, 0.1735], ["Si", 0.8333, 0.5, 0.1735], ["Si", 0.0, 0.8333, 0.1735], ["Si", 0.0, 0.3333, 0.1735], ["C", 1.0, 0.5, 0.1878], ["C", 0.1667, 0.8333, 0.1878], ["C", 0.0, 0.0, 0.1878], ["C", 0.1667, 0.3333, 0.1878], ["C", 0.3333, 0.6667, 0.1878], ["C", 0.3333, 0.1667, 0.1878], ["C", 0.5, 0.5, 0.1878], ["C", 0.6667, 0.8333, 0.1878], ["C", 0.5, 1.0, 0.1878], ["C", 0.6667, 0.3333, 0.1878], ["C", 0.8333, 0.6667, 0.1878], ["C", 0.8333, 0.1667, 0.1878], ["Si", 1.0, 0.5, 0.2313], ["Si", 0.1667, 0.8333, 0.2313], ["Si", 0.0, 0.0, 0.2313], ["Si", 0.1667, 0.3333, 0.2313], ["Si", 0.3333, 0.6667, 0.2313], ["Si", 0.3333, 0.1667, 0.2313], ["Si", 0.5, 0.5, 0.2313], ["Si", 0.6667, 0.8333, 0.2313], ["Si", 0.5, 1.0, 0.2313], ["Si", 0.6667, 0.3333, 0.2313], ["Si", 0.8333, 0.6667, 0.2313], ["Si", 0.8333, 0.1667, 0.2313], ["C", 0.1667, 0.6667, 0.2458], ["C", 0.3333, 0.0, 0.2458], ["C", 0.1667, 0.1667, 0.2458], ["C", 0.3333, 0.5, 0.2458], ["C", 0.5, 0.8333, 0.2458], ["C", 0.5, 0.3333, 0.2458], ["C", 0.6667, 0.6667, 0.2458], ["C", 0.8333, 0.0, 0.2458], ["C", 0.6667, 0.1667, 0.2458], ["C", 0.8333, 0.5, 0.2458], ["C", 0.0, 0.8333, 0.2458], ["C", 0.0, 0.3333, 0.2458], ["H", 0.1667, 0.6667, 0.2704], ["H", 0.3333, 0.0, 0.2704], ["H", 0.1667, 0.1667, 0.2704], ["H", 0.3333, 0.5, 0.2704], ["H", 0.5, 0.8333, 0.2704], ["H", 0.5, 0.3333, 0.2704], ["H", 0.6667, 0.6667, 0.2704], ["H", 0.8333, 0.0, 0.2704], ["H", 0.6667, 0.1667, 0.2704], ["H", 0.8333, 0.5, 0.2704], ["H", 0.0, 0.8333, 0.2704], ["H", 0.0, 0.3333, 0.2704], ["O", 0.9301, 0.7518, 0.9014], ["O", 0.3624, 0.6159, 0.7339], ["O", 0.6623, 0.8416, 0.9629], ["N", 0.6191, 0.7168, 0.846], ["O", 0.8914, 0.8235, 0.78], ["O", 0.8043, 0.0233, 0.8401], ["O", 0.3622, 0.6661, 0.9623], ["Hf", 0.5634, 0.9018, 0.7614], ["Hf", 0.5991, 0.4045, 0.8188], ["O", 0.6781, 0.3543, 0.6679], ["Hf", 0.7603, 0.8453, 0.8124], ["O", 0.7326, 0.5058, 0.8589], ["Hf", 0.864, 0.4208, 0.7066], ["O", 0.011, 0.997, 0.9628], ["O", 0.4853, 0.9351, 0.9045], ["N", 0.1289, 0.3623, 0.8371], ["O", 0.9704, 0.6181, 0.7322], ["N", 0.7539, 0.047, 0.7811], ["O", 0.0712, 0.1709, 0.7802], ["O", 0.3008, 0.4775, 0.7909], ["O", 0.5016, 0.9284, 0.8327], ["Hf", 0.1724, 0.6233, 0.7424], ["O", 0.274, 0.7278, 0.7835], ["Hf", 0.185, 0.2086, 0.6965], ["N", 0.3333, 0.1582, 0.9583], ["O", 0.2131, 0.0245, 0.9031], ["O", 0.1769, 0.0328, 0.7204], ["Hf", 0.6685, 0.0013, 0.9307], ["Hf", 0.9407, 0.2524, 0.7581], ["O", 0.9882, 0.1358, 0.7247], ["Hf", 0.3167, 0.9779, 0.6967], ["N", 0.5543, 0.2184, 0.8453], ["O", 0.2934, 0.8236, 0.7256], ["O", 0.8256, 0.1587, 0.9625], ["O", 0.1786, 0.7694, 0.9047], ["O", 0.4904, 0.0378, 0.7799], ["O", 0.6052, 0.5468, 0.9126], ["Hf", 0.9618, 0.3266, 0.9305], ["O", 0.6762, 0.8236, 0.666], ["Hf", 0.3023, 0.9095, 0.8062], ["Hf", 0.3624, 0.181, 0.8691], ["N", 0.3352, 0.1833, 0.67], ["O", 0.8237, 0.1448, 0.669], ["O", 0.473, 0.1634, 0.7189], ["O", 0.3932, 0.6265, 0.9007], ["O", 0.8938, 0.4642, 0.9096], ["O", 0.6626, 0.8331, 0.9047], ["O", 0.1492, 0.1452, 0.8512], ["Hf", 0.5217, 0.3593, 0.6961], ["O", 0.5109, 0.5178, 0.6672], ["O", 0.8351, 0.2708, 0.8499], ["Hf", 0.7998, 0.6567, 0.7452], ["O", 0.6209, 0.8903, 0.7181], ["O", 0.8547, 0.6634, 0.9627], ["O", 0.6729, 0.568, 0.7845], ["Hf", 0.8242, 0.9853, 0.6963], ["O", 0.9723, 0.1193, 0.9081], ["Hf", 0.1675, 0.5514, 0.8157], ["Hf", 0.5195, 0.66, 0.936], ["O", 0.3541, 0.3582, 0.7216], ["O", 0.322, 0.3107, 0.9055], ["O", 0.9081, 0.8195, 0.8459], ["O", 0.6068, 0.6176, 0.7247], ["Hf", 0.5062, 0.3436, 0.9368], ["O", 0.5206, 0.2202, 0.904], ["O", 0.3279, 0.6328, 0.8476], ["Hf", 0.0868, 0.8289, 0.8657], ["O", 0.1894, 0.9783, 0.7846], ["O", 0.1717, 0.8235, 0.9619], ["O", 0.4762, 0.9934, 0.6677], ["N", 0.4359, 0.3148, 0.784], ["O", 0.0428, 0.4155, 0.7234], ["Hf", 0.4958, 0.6842, 0.6967], ["O", 0.4088, 0.3739, 0.8459], ["O", 0.9978, 0.0194, 0.6676], ["O", 0.6587, 0.3393, 0.9626], ["Hf", 0.6761, 0.1251, 0.8197], ["O", 0.163, 0.8465, 0.6667], ["Hf", 0.74, 0.6854, 0.8775], ["Hf", 0.1435, 0.1403, 0.9324], ["O", 0.0991, 0.3808, 0.8959], ["O", 0.1233, 0.7139, 0.8335], ["Hf", 0.4648, 0.5147, 0.7625], ["O", 0.0336, 0.4496, 0.7799], ["Hf", 0.7208, 0.3212, 0.8787], ["Hf", 0.3275, 0.9506, 0.9289], ["O", 0.2758, 0.9857, 0.8476], ["O", 0.5049, 0.9968, 0.9614], ["Hf", 0.2875, 0.45, 0.8733], ["O", 0.7692, 0.1871, 0.9072], ["O", 0.0076, 0.4949, 0.9623], ["O", 0.5766, 0.7448, 0.7814], ["O", 0.9764, 0.5003, 0.6674], ["Hf", 0.0463, 0.9933, 0.7561], ["Hf", 0.5029, 0.7972, 0.8668], ["Hf", 0.2392, 0.2771, 0.8093], ["O", 0.3488, 0.6681, 0.6669], ["Hf", 0.5843, 0.2527, 0.7568], ["O", 0.7088, 0.3147, 0.7958], ["Hf", 0.9764, 0.1839, 0.8627], ["Hf", 0.9936, 0.6572, 0.9326], ["N", 0.6889, 0.4334, 0.7285], ["O", 0.1364, 0.3075, 0.9601], ["O", 0.8777, 0.8524, 0.7226], ["O", 0.1661, 0.3355, 0.6663], ["O", 0.7679, 0.2369, 0.7355], ["O", 0.4883, 0.493, 0.965]]}, "definitions": "The barrier for holes is the channel's valence edge less the insulator's, and that for electrons is the insulator's conduction edge less the channel's. By our own rule, the glass's valence edge passes over one filled level for every 20 anions, which in oxides usually puts it 0.2 to 0.7 eV under the highest, and with nitrogen can put it further. Its conduction edge passes over up to as many empty levels that are spread over fewer than ten atoms.", "run_times": ["r²SCAN and HSE06 on the channel's crystal (8 atoms): 8 s on 16 vCPUs (Intel Xeon).", "melt, quench and vibrations of the glass with PET-MAD, 6 runs (99 atoms): 1,754 to 2,446 s each on 4 vCPUs (AMD EPYC).", "r²SCAN relaxation of the glass in the DFT code, 6 runs (99 atoms): 129 to 827 s each on 16 vCPUs (AMD EPYC, Intel Xeon).", "levels of the glass in the DFT code, once with HSE06 and twice with dielectric-dependent PBE0, 6 runs (99 atoms): 423 to 873 s each on 16 vCPUs (AMD EPYC, Intel Xeon).", "melt and quench of the insulator on the channel with PET-MAD, 10 runs (275 atoms): 788 to 2,543 s each on 16 vCPUs (AMD EPYC, Intel Xeon).", "r²SCAN relaxation of the stack in the DFT code, 10 runs (371 atoms): 254 to 537 s each on 16 vCPUs (AMD EPYC, Intel Xeon)."]}